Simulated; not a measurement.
{"formula": "Y2CuGa2Ge", "space_group": "P-6m2", "property": "electric field gradients and quadrupole couplings", "method": {"name": "r²SCAN", "program": "dft", "known_error": "In our tests on 74 crystals, 83 quadrupole couplings of various elements lay typically 10% from the measured ones, and within 25% four times in five, though small ones can be far off."}, "notes": ["The gradients are for atoms at rest. Vzz is the tensor's principal value of largest size. A coupling is the size of eQVzz/h, for the isotope's tabulated quadrupole moment Q (Stone, IAEA, INDC(NDS)-0833, 2021). A site's number counts its element's sites in the structure's order."], "caution": "Some of these results are doubtful; see the notes after them.", "values": {"sites": {"Y": {"Vzz_1e21_V_per_m2": 0.49, "asymmetry": 0.0}, "Cu": {"Vzz_1e21_V_per_m2": 4.39, "asymmetry": 0.0, "Vzz_axis": "along c", "isotope": "63Cu", "quadrupole_coupling_size_MHz": 23.3, "highest_NQR_line_MHz": 11.7}, "Ga1": {"Vzz_1e21_V_per_m2": 0.8, "asymmetry": 0.0, "isotope": "69Ga", "quadrupole_coupling_size_MHz": 3.31, "highest_NQR_line_MHz": 1.65}, "Ga2": {"Vzz_1e21_V_per_m2": 1.28, "asymmetry": 0.0, "isotope": "69Ga", "quadrupole_coupling_size_MHz": 5.27, "highest_NQR_line_MHz": 2.64}, "Ge": {"Vzz_1e21_V_per_m2": 0.59, "asymmetry": 0.0, "isotope": "73Ge", "quadrupole_coupling_size_MHz": 2.78, "highest_NQR_line_MHz": 0.463}}}, "structure": {"cell": {"a": 4.14, "c": 8.149}, "sites": [["Y", "2g", 0, 0, 0.2381], ["Cu", "1c", "1/3", "2/3", 0], ["Ga", "1d", "1/3", "2/3", 0.5], ["Ga", "1f", "2/3", "1/3", 0.5], ["Ge", "1e", "2/3", "1/3", 0]], "relaxed_in": "r²SCAN", "starting_structure": "a calculated one, made by putting other elements into a structure from the Materials Project or the Crystallography Open Database and relaxing it with the learned potential PET-OMat"}, "ground_state": {"method": "r²SCAN", "program": "dft", "energy_above_hull_meV_per_atom": 24, "magnetic_order": "none"}, "notes_on_the_results": {"notes": ["By Löwdin's projections, Cu's d orbitals hold 9.68 electrons, and dxy + dx²−y² − (dxz + dyz)/2 − dz² is −0.05, with z along the axis of Vzz. These counts move charge from anions to cations, so they compare only between sites with like neighbours, and to about 0.03 electron. A positive imbalance makes Vzz more positive, but uneven p orbitals, which aren't counted, often outweigh it.", "At Y, Ga1, Ga2 and Ge, a coarser mesh of k-points may change the gradient by up to a quarter, or by 0.04 × 10²¹ V/m² where it is small.", "The remaining notes are on the crystal's structure and ground state.", "The crystal's relaxation began in space group P3m1 with 6 atoms in the primitive cell, and ended within 0.03 Å of the higher symmetry of space group P-6m2."]}, "run_times": {"this_property": ["r²SCAN single point with electric field gradients (6 atoms, 4,000 k-points): 27 s on 16 vCPUs (AMD EPYC).", "r²SCAN single point with electric field gradients (6 atoms, 1,800 k-points): 49 s on 4 vCPUs (AMD EPYC).", "r²SCAN single point (6 atoms, 882 k-points): 34 s on 4 vCPUs (AMD EPYC).", "Together these used 13 vCPU-minutes."]}}